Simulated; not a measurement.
{"series": "F at the O vacancy of amorphous InGaZnO₄ in a stack of amorphous SiO₂ on amorphous InGaZnO₄, by its depth at interface 2, amorphous InGaZnO₄ over amorphous SiO₂", "what_changes": "its depth, and with it the local bonds and strain, which differ from site to site", "about": "These values are gathered from the members' own records, and the series may have further members that aren't given here. A pair of members is compared in the methods that have both. The methods disagree on it if two put it in opposite orders, each by more than any stated margin, and it's otherwise too close to tell if one is within that margin. Signs are counted likewise. A percentage is null where the mean size is within the margin. Agreement between methods doesn't show that they're right.", "quantities": [{"quantity": "the binding energy against the free atoms or radicals, in eV, with the Fermi level at mid-gap in amorphous InGaZnO₄", "methods_and_checks": ["Plane-wave PAW DFT, with waves that fade out about a cutoff of 510 eV and end at 561, the one k-point (¼, ¼, ¼) and 0.01 eV of Gaussian smearing. The meta-GGA r²SCAN and the screened hybrid HSE06 each relaxed all the atoms, at a fixed lattice. The learned potential PET-MAD proposed the forms. Each defect is in its lowest held charge, and a group such as OH is whole unless a note says otherwise. A layer's band edges are calculated apart, in the same functional on a k-mesh, and lined up by the potential at its inner atoms. They are the bulk material's, and lack a thin layer's confinement, though a monolayer's are those of the lone sheet. A crystal's have r²SCAN's shift from spin–orbit coupling, which nothing else has, and a glass's lie in the tails of its bands. Against 10 measured activation energies of H₂'s reaction with dangling bonds and of the H's loss, with zero-point terms, HSE06 was 0.35 eV off on average (16% of their size). That missed our marks, but beat predicting no change between like cases. The others' mean misses were: HISS 0.36 eV (17%), r²SCAN 0.39 eV (18%). At the Si and Ge of a channel, its barriers counted from H₂ in the gas were on average 0.33 eV too low (21%), and its energies to free an H atom 0.48 eV too high (18%). Some of the measured barriers count from H₂ dissolved in the oxide, which could move that first error by 0.1 eV (6%) either way. Those are all in Si, SiGe, SiC or SiO₂, and no other material's, passivant's or step's energy was checked. r²SCAN's anharmonic X–H stretches were on average 2.6% from 12 measured ones, some of them on free surfaces. That failed our check, as it did no better between like cases than predicting no change. Against 10 measured levels of dangling bonds at Si and SiC under SiO₂, HSE06 was 0.58 eV off on average (28% of the gap). That failed our check, as it did no better between like cases than predicting no change. On Si its +1/0 levels were on average 0.31 eV too low (28%), and its 0/−1 levels 0.13 eV too high (12%). On SiC those of a C adatom over a second-layer C, which may not be the measured centre, were 2.01 eV too high (62%). Against 46 measured levels of main-group defects in bulk crystals, placed in the middle of such stacks' channels, HSE06 gave a value for 43, and was 0.13 eV off on average (7% of the gap). That missed our marks, but beat predicting no change between like cases. Against 24 measured levels of transition metals placed likewise, HSE06 was 0.18 eV off on average (13% of the gap). That passed our check. Against 9 measured levels in insulators, which are less surely assigned, HSE06 gave a value for 7, and was 0.54 eV off on average (8% of the insulator's calculated gap), mostly too low. That missed our marks, but beat predicting no change between like cases. Against 36 measured valence offsets at insulators, HSE06 was 0.73 eV off on average (36% of their size), mostly too low. That missed our marks, but beat predicting no change between like cases. HSE06's isotropic hyperfine couplings were a median of 22% from 9 measured ones. That missed our marks, but beat predicting no change between like cases. For amorphous SiO₂ on amorphous InGaZnO₄, the HSE06 barrier for holes from amorphous InGaZnO₄ into amorphous SiO₂, as a mean over its interfaces, is 0.81 eV (51%) under one laboratory's measurement."], "members": [{"member": "at a depth of 1.2 Å (O92, which was bonded to three In)", "note": "At mid-gap HSE06 has the charge +2 when bare, and +1 with the passivant. Bare: In HSE06's charge +2 and −2 the atoms that have moved or rebonded reach nearly or right across the cell, so that form may need its own periodic images. Bare: In HSE06's charge +2 the stack has rebonded well beyond the defect, and an atom over 5 Å away has moved by over 1 Å. Its energy and levels include that rearrangement. Bare: In HSE06 the far atoms' potential fits the model of charge −2 poorly, so its correction is less sure. "}, {"member": "at a depth of 2.2 Å (O134, which was bonded to two Zn and one Ga)", "note": "At mid-gap HSE06 has the charge +2 when bare, and +1 with the passivant. Bare: In HSE06's charge +2 the atoms that have moved or rebonded reach nearly or right across the cell, so that form may need its own periodic images. Bare: In HSE06's charge +2 every held start rebonded, so that the defect left the site at which it was made, or spread into the glass. A level to a charge that stayed includes that rearrangement, which needn't be undone when the carrier returns. Bare: In charge +2 the atoms ended in different forms in HSE06 and r²SCAN, so part of their difference is one of structure. Bare: In HSE06 the far atoms' potential fits the model of charge +2 poorly, so its correction is less sure.", "HSE06": 3.69, "HISS": 3.77, "r²SCAN": 4.6}, {"member": "at a depth of 3.1 Å (O204, which was bonded to one Ga, one In and one Zn)", "note": "At mid-gap HSE06 has the charge +2 when bare, and +1 with the passivant.", "HSE06": 4.49, "HISS": 4.59, "r²SCAN": 5.2}, {"member": "at a depth of 6.3 Å (O192, which was bonded to two In and two Zn)", "note": "At mid-gap HSE06 has the charge +2 when bare, and +1 with the passivant.", "HSE06": 3.79, "HISS": 3.78, "r²SCAN": 4.47}]}, {"quantity": "the energy that passivation takes up, in eV, with atoms exchanged with their elements and the Fermi level at mid-gap in amorphous InGaZnO₄", "methods_and_checks": ["Plane-wave PAW DFT, with waves that fade out about a cutoff of 510 eV and end at 561, the one k-point (¼, ¼, ¼) and 0.01 eV of Gaussian smearing. The meta-GGA r²SCAN and the screened hybrid HSE06 each relaxed all the atoms, at a fixed lattice. The learned potential PET-MAD proposed the forms. Each defect is in its lowest held charge, and a group such as OH is whole unless a note says otherwise. A layer's band edges are calculated apart, in the same functional on a k-mesh, and lined up by the potential at its inner atoms. They are the bulk material's, and lack a thin layer's confinement, though a monolayer's are those of the lone sheet. A crystal's have r²SCAN's shift from spin–orbit coupling, which nothing else has, and a glass's lie in the tails of its bands. Against 10 measured activation energies of H₂'s reaction with dangling bonds and of the H's loss, with zero-point terms, HSE06 was 0.35 eV off on average (16% of their size). That missed our marks, but beat predicting no change between like cases. The others' mean misses were: HISS 0.36 eV (17%), r²SCAN 0.39 eV (18%). At the Si and Ge of a channel, its barriers counted from H₂ in the gas were on average 0.33 eV too low (21%), and its energies to free an H atom 0.48 eV too high (18%). Some of the measured barriers count from H₂ dissolved in the oxide, which could move that first error by 0.1 eV (6%) either way. Those are all in Si, SiGe, SiC or SiO₂, and no other material's, passivant's or step's energy was checked. r²SCAN's anharmonic X–H stretches were on average 2.6% from 12 measured ones, some of them on free surfaces. That failed our check, as it did no better between like cases than predicting no change. Against 10 measured levels of dangling bonds at Si and SiC under SiO₂, HSE06 was 0.58 eV off on average (28% of the gap). That failed our check, as it did no better between like cases than predicting no change. On Si its +1/0 levels were on average 0.31 eV too low (28%), and its 0/−1 levels 0.13 eV too high (12%). On SiC those of a C adatom over a second-layer C, which may not be the measured centre, were 2.01 eV too high (62%). Against 46 measured levels of main-group defects in bulk crystals, placed in the middle of such stacks' channels, HSE06 gave a value for 43, and was 0.13 eV off on average (7% of the gap). That missed our marks, but beat predicting no change between like cases. Against 24 measured levels of transition metals placed likewise, HSE06 was 0.18 eV off on average (13% of the gap). That passed our check. Against 9 measured levels in insulators, which are less surely assigned, HSE06 gave a value for 7, and was 0.54 eV off on average (8% of the insulator's calculated gap), mostly too low. That missed our marks, but beat predicting no change between like cases. Against 36 measured valence offsets at insulators, HSE06 was 0.73 eV off on average (36% of their size), mostly too low. That missed our marks, but beat predicting no change between like cases. HSE06's isotropic hyperfine couplings were a median of 22% from 9 measured ones. That missed our marks, but beat predicting no change between like cases. For amorphous SiO₂ on amorphous InGaZnO₄, the HSE06 barrier for holes from amorphous InGaZnO₄ into amorphous SiO₂, as a mean over its interfaces, is 0.81 eV (51%) under one laboratory's measurement."], "members": [{"member": "at a depth of 1.2 Å (O92, which was bonded to three In)", "note": "At mid-gap HSE06 has the charge +2 when bare, and +1 with the passivant. Bare: In HSE06's charge +2 and −2 the atoms that have moved or rebonded reach nearly or right across the cell, so that form may need its own periodic images. Bare: In HSE06's charge +2 the stack has rebonded well beyond the defect, and an atom over 5 Å away has moved by over 1 Å. Its energy and levels include that rearrangement. Bare: In HSE06 the far atoms' potential fits the model of charge −2 poorly, so its correction is less sure. "}, {"member": "at a depth of 2.2 Å (O134, which was bonded to two Zn and one Ga)", "note": "At mid-gap HSE06 has the charge +2 when bare, and +1 with the passivant. Bare: In HSE06's charge +2 the atoms that have moved or rebonded reach nearly or right across the cell, so that form may need its own periodic images. Bare: In HSE06's charge +2 every held start rebonded, so that the defect left the site at which it was made, or spread into the glass. A level to a charge that stayed includes that rearrangement, which needn't be undone when the carrier returns. Bare: In charge +2 the atoms ended in different forms in HSE06 and r²SCAN, so part of their difference is one of structure. Bare: In HSE06 the far atoms' potential fits the model of charge +2 poorly, so its correction is less sure.", "HSE06": -2.91, "HISS": -3.12, "r²SCAN": -3.74}, {"member": "at a depth of 3.1 Å (O204, which was bonded to one Ga, one In and one Zn)", "note": "At mid-gap HSE06 has the charge +2 when bare, and +1 with the passivant.", "HSE06": -3.71, "HISS": -3.94, "r²SCAN": -4.35}, {"member": "at a depth of 6.3 Å (O192, which was bonded to two In and two Zn)", "note": "At mid-gap HSE06 has the charge +2 when bare, and +1 with the passivant.", "HSE06": -3.02, "HISS": -3.13, "r²SCAN": -3.61}]}]}